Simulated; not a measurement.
{"formula": "C18H12CuIN6S2", "space_group": "P-1", "property": "band gap", "method": {"name": "HSE06, without phonons or spin–orbit coupling, but for the values that name the coupling", "program": "dft", "known_error": "In our tests on 80 compounds of Cu or Ag, HSE06 missed the measured gap by 0.35 eV on average, and was usually too narrow."}, "notes": ["The change that spin–orbit coupling makes to the gap is from HSE06 made self-consistent with it.", "Coordinates of k are in the reciprocal axes of the conventional cell.", "The remaining notes are on the crystal's structure and ground state.", "r²SCAN binds monovalent Cu in halides too weakly against divalent Cu and the metal, by 0.3 to 0.5 eV for each Cu atom in our tests against measurement. So it makes the real CuCl, CuBr and CuI unstable, and halides with less Cu too stable."], "structure": {"cell": {"a": 8.398, "b": 10.652, "c": 11.77, "alpha": 99.32, "beta": 107.79, "gamma": 96.82}, "sites": [["Cu", "2i", 0.1124, 0.074, 0.0987], ["C", "2i", 0.051, 0.3199, 0.2124], ["C", "2i", 0.0588, 0.6837, 0.5091], ["C", "2i", 0.0581, 0.4522, 0.2405], ["C", "2i", 0.1016, 0.7653, 0.4384], ["C", "2i", 0.1297, 0.5301, 0.1788], ["C", "2i", 0.1847, 0.339, 0.0708], ["C", "2i", 0.1944, 0.4727, 0.0913], ["C", "2i", 0.2245, 0.9216, 0.2847], ["C", "2i", 0.2686, 0.7793, 0.4366], ["C", "2i", 0.2703, 0.5465, 0.0195], ["C", "2i", 0.3228, 0.639, 0.5645], ["C", "2i", 0.3208, 0.6805, 0.051], ["C", "2i", 0.3334, 0.8642, 0.3673], ["C", "2i", 0.3564, 0.5455, 0.8546], ["C", "2i", 0.3895, 0.7388, 0.9754], ["C", "2i", 0.4449, 0.0276, 0.2391], ["C", "2i", 0.4378, 0.0268, 0.6816], ["C", "2i", 0.4931, 0.1098, 0.6168], ["N", "2i", 0.1142, 0.2634, 0.1292], ["N", "2i", 0.1685, 0.6197, 0.5737], ["N", "2i", 0.2773, 0.0013, 0.2209], ["N", "2i", 0.2906, 0.4783, 0.9201], ["N", "2i", 0.3793, 0.7148, 0.5004], ["N", "2i", 0.4067, 0.672, 0.8746], ["H", "2i", -0.0102, 0.2551, 0.2549], ["H", "2i", 0.002, 0.4914, 0.307], ["H", "2i", 0.008, 0.815, 0.3875], ["H", "2i", 0.0691, 0.3323, 0.4864], ["H", "2i", 0.088, 0.9031, 0.2653], ["H", "2i", 0.1296, 0.6332, 0.1955], ["H", "2i", 0.2346, 0.2912, 0.0042], ["H", "2i", 0.3102, 0.738, 0.1321], ["H", "2i", 0.3048, 0.0034, 0.6722], ["H", "2i", 0.4318, 0.8425, 0.9955], ["H", "2i", 0.406, 0.1538, 0.5535], ["H", "2i", 0.4843, 0.0941, 0.1879], ["S", "2i", 0.3675, 0.4424, 0.7228], ["S", "2i", 0.4843, 0.5615, 0.6441], ["I", "2i", 0.1903, 0.022, 0.8961]], "relaxed_in": "r²SCAN+rVV10", "starting_structure": "a measured one from the Crystallography Open Database"}, "values": {"band_gap_eV": 2.0, "gap_type": "indirect, but nearly direct", "valence_top_at": "Γ", "conduction_bottom_at": "zone-boundary point k = (0.5, −0.5, 0)", "least_direct_gap_eV": 2.02, "least_direct_gap_at": "zone-boundary point k = (0.5, −0.5, 0)", "band_gap_with_spin_orbit_eV": 1.95, "least_direct_gap_with_spin_orbit_eV": 1.97}, "ground_state": {"method": "r²SCAN+rVV10", "program": "dft", "energy_above_hull_meV_per_atom": 252, "band_gap_eV": 0.98, "band_gap_with_spin_orbit_eV": 0.95, "magnetic_order": "none"}, "run_times": {"this_property": ["HSE06 single point with band energies, 2 runs (80 atoms, 6 k-points): 29 s (bands at 1 k-point) and 42 s (bands at 6 k-points) on 32 vCPUs (AMD EPYC).", "HSE06+SOC single point with band energies (80 atoms, 6 k-points, bands at 1 k-point): 3.4 min on 32 vCPUs (AMD EPYC).", "Together these used 2.4 vCPU-hours."]}}